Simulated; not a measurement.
{"material": "rutile TiO₂ with 2 Dy for Ti and 1 O vacancy in 12 formula units, in the lowest arrangement found, stress-free", "wanted": "its permittivity, soft modes and gap, as a capacitor's dielectric", "series": ["rutile TiO₂ with 2 M for Ti and 1 O vacancy in 12 formula units, in the lowest arrangement found, stress-free: M changes", "rutile TiO₂ with n times 2 Dy for Ti and 1 O vacancy, in the lowest arrangement found, stress-free: the share changes"], "method": "Plane-wave PAW DFT in VASP 6.6.1 (a patched build, r10 and r13), at 0 K and without spin, in a neutral periodic cell, Ti₁₀Dy₂O₂₃. It has a cutoff of 600 eV, mostly the GW potentials, a correction for Pulay stress, and 8 k-points, moved a quarter of a step off Γ. The 4f shell of Dy is held in the core. The learned potential PET-MAD relaxed all 38 distinct arrangements of the added and missing atoms. It then searched for distortions from 212 shaken starts, and PBEsol relaxed its lowest 6 minima and went on from the lowest. The arrangements had two searches, of which the second and longer favoured symmetric ones, and replaced the first only if PBEsol put it 3 meV per formula unit lower. As the cell repeats, its added Dy atoms form endless sheets of sites under 4.7 Å apart. Each functional relaxed the atoms and the lattice itself, and went on downhill wherever a vibration at Γ was unstable, alone or with a strain, whose stiffness was taken from the learned potential. So only distortions with this cell's period were tried. Since the functionals then had different forms of the rutile cell, r²SCAN+rVV10, PBEsol and the LDA each relaxed another functional's form too. That gave no minimum of this phase over 0.5 meV per formula unit below the one that each functional already had, which may be such a form itself. Force constants are by central differences: along all 102 directions in PBEsol, and along the soft and polar ones (17 in r²SCAN+rVV10 and 47 in the LDA) in the others, with PBEsol's between the rest. Optical permittivities and Born charges are by perturbation theory, which VASP doesn't have for meta-GGAs. So each permittivity that is labelled r²SCAN+rVV10 has that functional's structure and forces, but PBEsol's optical part and Born charges on that structure. For fields of 1 MV/cm, the atoms are relaxed at fixed strain under the field's forces on their zero-field Born charges, with the symmetry that the field leaves. Gaps are on a finer mesh through Γ. A hybrid's is for the r²SCAN+rVV10 structure, as PBEsol's gap there plus the hybrid's change from it on a coarse mesh. The dielectric-dependent hybrid is PBE0 with its share of exact exchange set to 1 over PBEsol's mean optical permittivity there.", "definitions": "Permittivities are relative and at fixed strain, for one domain with classical ions at 0 K, and have no part from moving walls, hopping defects or carriers. a, b and c are the conventional axes of the ideal rutile structure, as this cell deforms them. Where it shears them, values along a, b and c are along the three perpendicular directions that lie nearest to them. A mean is a third of the trace. A numerical range is for every force constant being 0.1 eV/Å² stiffer or softer, and a permittivity is given as over a value where a direction that carries a dipole is too flat to resolve. The permittivity between two fields is the change in electric displacement over the change in field, each applied to the relaxed cell. An axis's soft mode is the lowest transverse vibration that gives at least a tenth of the ions' permittivity along it, or else the one that gives most. Where several give about a tenth, a slight change in the forces can change which that is. A negative frequency is an imaginary one. A polar distortion is one that allows a polarisation which the ions on their ideal sites wouldn't, and may be only a dopant's off-centring. Shifts are from the nearest ideal sites, less the anions' mean shift. Their polarisation has no part from the electrons, and includes that of the atoms that move around a dopant or vacancy, which isn't ferroelectricity. Space groups hold within 0.012 Å, and coordinations are Hoppe's effective ones. A cell's framework is the bonds of the cations on Ti's sites, up to 1.3 times each one's mean length. The cell counts as its phase while it keeps most of the ideal framework's bonds, gains few others, and keeps roughly its shape, so it may be tilted, distorted, or rebuilt around a dopant.", "known_errors": ["Against measurements, where the first method is judged by marks that were set beforehand. In these checks alone, a cell with any polar distortion counts as having a 1/ε of 0, since none of the measured crystals is ferroelectric.", "1/ε of rutile, anatase, SnO₂ and GeO₂ at room temperature, in r²SCAN+rVV10, PBEsol and the LDA: 7 values are off by a mean 27%, 31% and 21%, or with signs −23%, −31% and −19% (mark 20%). That misses.", "1/ε of rutile, titanates and BaZrO₃ under 50 K, in r²SCAN+rVV10, PBEsol and the LDA: 6 values are off by a mean 32%, 49% and 31%, or with signs −27%, −49% and −2.7% (mark 20%). That misses.", "1/ε between undoped oxides or their axes, in r²SCAN+rVV10, PBEsol and the LDA: 20 changes are off by 23%, 24% and 26% of their mean size (mark 50%); the sign is right in 20, 20 and 20 of 20 (mark 80%). That passes. Scored again afterwards, with each polar cell's own permittivity: 20 changes are off by 24%, 26% and 26% of their mean size; the sign is right in 20, 19 and 20 of 20.", "1/ε with doping or alloying, in rutile, perovskites and MgO, where Al in rutile has only a sign, in r²SCAN+rVV10, PBEsol and the LDA: 7 changes are off by 132%, 122% and 136% of their mean size (mark 50%); the sign is right in 8, 5 and 7 of 10 (mark 80%). That misses. Scored again afterwards, with each polar cell's own permittivity: 7 changes are off by 62%, 72% and 63% of their mean size; the sign is right in 8, 6 and 7 of 10.", "SrTiO₃'s permittivity between ±1 MV/cm at room temperature, from a fit that is probably extrapolated, and which of two directions in rutile a field lowers more, in r²SCAN+rVV10, PBEsol and the LDA: 1 value is off by 39%, 54% and 17%, or with signs 39%, 54% and 17% (mark 30%); the sign is right in 1, 1 and 1 of 1 (mark 100%). That misses.", "Undoped oxides' soft modes at room temperature, in r²SCAN+rVV10, PBEsol and the LDA: 11 values are off by a mean 17%, 27% and 15%, or with signs −14%, −27% and −9% (mark 15%). That misses.", "Undoped oxides' lattice constants at room temperature, in r²SCAN+rVV10, PBEsol and the LDA: 12 values are off by a mean 0.2%, 0.3% and 1.2%, or with signs −0.2%, −0.3% and −1.2% (mark 0.5%). That passes.", "Undoped oxides' optical permittivity, which for the first method is PBEsol's on its structure, in r²SCAN+rVV10, PBEsol and the LDA: 7 values are off by a mean 15%, 16% and 15%, or with signs 15%, 16% and 15% (mark 10%). That misses.", "Undoped oxides' gaps, mostly optical ones, in HSE06, the dielectric-dependent hybrid, r²SCAN+rVV10, PBEsol and the LDA: 18 values are off by a mean 8%, 6%, 29%, 42% and 40%, or with signs −2.6%, 3.0%, −29%, −42% and −40% (mark 10%); 11 changes are off by 38%, 20%, 38%, 48% and 43% of their mean size (mark 50%); the sign is right in 10, 11, 10, 9 and 10 of 11 (mark 80%). That passes.", "Undoped rutile TiO₂ is much too soft here. Its permittivity in r²SCAN+rVV10 is about 270 along a and 440 along c, against a measured 90 and 167 at room temperature, and 115 and 251 at 4 K (Samara and Peercy). So it probably turns polar too readily with strain or dopants. In PBEsol even the stress-free crystal distorts, by its vibration at (½, ½, ¼), which the real one doesn't.", "A ferroelectric cell's permittivity is that of one frozen domain. So a dopant or strain that makes it more polar can lower it here, and yet raise it at room temperature, by bringing the Curie point nearer. No such permittivity has a check against measurements.", "A finer k-mesh moved a soft mode's force constant by up to 0.1 eV/Å² in rutile, anatase and SrTiO₃, which is about 3% of a permittivity of 100, and 30% of one of 1,000. Equivalent axes can differ by as much. Four cases were repeated whole on finer meshes, which moved their gaps by under 1%.", "In the first 63 repeats in Quantum ESPRESSO, with other potentials, PBEsol's 1/ε differed by a median 3%. Soft crystals differed more: KTaO₃'s permittivity was about 330 here and 2,500 there, and BaO's 109 and 75.", "A doped cell is one arrangement, and not an average over them. So the arrangement, and the cell's shape, can decide the sign of a change, and of a trend with the share.", "The learned potential slightly favours polar forms. Of the first 135 cells that were searched again from another seed, two ended lower, by 1 and 4 meV per formula unit. "], "doubts": ["Some of these results are doubtful; see the notes after them."], "static_permittivity_along_a_b_c": {"r²SCAN+rVV10": [39.8, 45.5, 53.5], "PBEsol": [38.8, 42.9, 53.8], "LDA": [34.3, 32.6, 157]}, "mean_static_permittivity": {"r²SCAN+rVV10": 46.2, "PBEsol": 45.2, "LDA": 74.6}, "principal_static_permittivities": {"r²SCAN+rVV10": [22.0, 52.0, 64.8], "PBEsol": [21.3, 52.3, 61.9], "LDA": [20.6, 44.9, 158]}, "optical_permittivity_along_a_b_c": {"PBEsol on the r²SCAN+rVV10 structure": [5.83, 5.87, 6.5], "PBEsol": [5.77, 5.82, 6.46], "LDA": [6.09, 6.06, 6.73]}, "along each form's most polarisable axis (c in r²SCAN+rVV10 and PBEsol, by PBEsol's values; c in the LDA)": {"static_permittivity's_numerical_range": {"r²SCAN+rVV10": [51.5, 56.1], "PBEsol": [51.6, 56.6], "LDA": [131, 201]}, "permittivity_between_fields_of_±1_MV_per_cm": {"r²SCAN+rVV10": 59.0, "PBEsol": 58.7, "LDA": 124}, "polarisation_gained_in_each_field_uC_per_cm2": {"r²SCAN+rVV10": [4.24, 6.03], "PBEsol": [4.28, 5.94], "LDA": [13.96, 7.79]}, "energy_stored_in_each_field_J_per_cm3": {"r²SCAN+rVV10": [2.07, 3.35], "PBEsol": [2.08, 3.28], "LDA": [5.29, 3.38]}}, "soft_mode_along_a_b_c_per_cm": {"r²SCAN+rVV10": [38, 38, 93], "PBEsol": [72, 40, 91], "LDA": [266, 266, 48]}, "its_share_of_the_ions'_permittivity": {"r²SCAN+rVV10": [0.1, 0.22, 0.13], "PBEsol": [0.11, 0.14, 0.12], "LDA": [0.11, 0.1, 0.63]}, "the_cell's_lowest_and_highest_optical_vibration_per_cm": {"PBEsol": [40, 830]}, "gap_eV": {"r²SCAN+rVV10": 2.44, "PBEsol": 2.07, "LDA": 1.99, "HSE06": 3.69, "dielectric-dependent hybrid": 3.61}, "dielectric-dependent_hybrid's_share_of_exact_exchange": 0.165, "space_group": {"r²SCAN+rVV10": "P1, with a polar distortion", "PBEsol": "P1, with a polar distortion", "LDA": "P1, with a polar distortion"}, "a_b_c_A": {"r²SCAN+rVV10": [4.67, 4.681, 3.086], "PBEsol": [4.68, 4.695, 3.075], "LDA": [4.589, 4.607, 3.059]}, "angles_deg": {"r²SCAN+rVV10": [90.1, 89.8, 94.3], "PBEsol": [90.0, 89.9, 94.7], "LDA": [90.3, 89.6, 93.9]}, "volume_per_formula_unit_A3": {"r²SCAN+rVV10": 33.64, "PBEsol": 33.67, "LDA": 32.26}, "mean_polar_shift_of_Ti_along_a_b_c_A": {"r²SCAN+rVV10": [-0.037, 0.048, 0.018], "PBEsol": [-0.041, 0.05, 0.02], "LDA": [-0.03, 0.051, -0.034]}, "polarisation_of_the_ions'_shifts_by_formal_charges_uC_per_cm2": {"r²SCAN+rVV10": 9.4, "PBEsol": 9.6, "LDA": 14.6}, "saddles_that_it_left": {"PBEsol": ["Pm, with a vibration of 28i per cm, for a gain of 1.29 meV per formula unit"]}, "what_explains_them_in_r²SCAN+rVV10": {"by_element": {"Dy": {"mean_bond_A": 2.237, "shortest_bond_A": 2.18, "coordination": 6.0, "largest_shift_A": 0.38, "mean_PBEsol_born_charge_along_a_b_c_e": [4.17, 4.09, 4.89]}, "Ti": {"mean_bond_A": 1.917, "shortest_bond_A": 1.742, "coordination": 5.1, "largest_shift_A": 0.43, "mean_PBEsol_born_charge_along_a_b_c_e": [5.35, 5.41, 6.2]}, "O": {"largest_shift_A": 0.4, "mean_PBEsol_born_charge_along_a_b_c_e": [-2.69, -2.71, -3.12]}}, "framework's_bonds": {"ideal": 69, "lost": 0, "new": 1}, "cations_on_the_sites_beside_each_anion_vacancy": ["Ti Ti Ti"], "valence_edge": {"over_the_mean_potential_at_the_oxygen_cores_eV": 122.62, "elements'_shares": {"O": 0.98}}, "conduction_edge": {"over_the_mean_potential_at_the_oxygen_cores_eV": 125.06, "elements'_shares": {"Ti": 0.89, "O": 0.09}}}, "changes": {"from": "rutile TiO₂, stress-free", "1000 over the mean static permittivity": {"r²SCAN+rVV10": 18.5, "PBEsol": 20.0, "LDA": 9.3, "methods_agree_on_the_sign": "yes"}, "the permittivity between fields of ±1 MV/cm along the most polarisable axis": {"r²SCAN+rVV10": -245.0, "PBEsol": -356.3, "LDA": -148.0, "methods_agree_on_the_sign": "yes"}, "the gap, in eV": {"r²SCAN+rVV10": 0.23, "PBEsol": 0.2, "LDA": 0.15, "HSE06": 0.29, "dielectric-dependent hybrid": 0.61, "methods_agree_on_the_sign": "yes"}}, "r²SCAN+rVV10_structure": {"cell_A": [[4.491, 4.501, 0.004], [4.843, -4.855, 0.009], [-0.013, 0.006, -9.258]], "fractional_positions": {"Dy": "0.9970 0.4909 0.8352; 0.5460 0.0357 0.8355", "Ti": "0.9988 0.4539 0.4946; 0.9990 0.4571 0.1760; 0.0091 0.9728 0.6517; 0.4955 0.0473 0.4941; 0.9976 0.9686 0.3219; 0.4949 0.9410 0.1761; 0.0082 0.9973 0.9944; 0.4974 0.5188 0.6675; 0.4978 0.5324 0.3603; 0.4973 0.5414 0.9819", "O": "0.9558 0.1698 0.8441; 0.9998 0.8183 0.8299; 0.2032 0.5014 0.6431; 0.0034 0.1954 0.4988; 0.0091 0.8115 0.4917; 0.1994 0.4849 0.3315; 0.9997 0.1914 0.1699; 0.0104 0.8016 0.1747; 0.2146 0.4864 0.0273; 0.4935 0.3506 0.8319; 0.3031 0.0208 0.6512; 0.7086 0.0064 0.6295; 0.4986 0.3208 0.4963; 0.3066 0.0148 0.3290; 0.6913 0.0051 0.3294; 0.3060 0.0078 0.0212; 0.7074 0.9823 0.0395; 0.5004 0.7057 0.8283; 0.4931 0.7065 0.4976; 0.4920 0.6752 0.1772; 0.7910 0.5033 0.6413; 0.7968 0.4888 0.3313; 0.7776 0.4890 0.0293"}}, "notes_on_the_results": {"doubts": ["The rutile cell ends in another form in the LDA than in r²SCAN+rVV10 and PBEsol, so their values are for different structures, in which some distances differ by about 0.5 Å or more, even at one volume.", "The rutile cell is partly rebuilt, since in r²SCAN+rVV10 and PBEsol its framework has 1 bond that the ideal phase lacks.", "The rutile cell is partly rebuilt, since in the LDA its framework has 2 bonds that the ideal phase lacks.", "In the LDA a vibration that carries a dipole is so soft that the static permittivity along each form's most polarisable axis (c in r²SCAN+rVV10 and PBEsol, by PBEsol's values; c in the LDA) is uncertain by more than 20%.", "The functionals differ more than twofold on the static permittivity along each form's most polarisable axis (c in r²SCAN+rVV10 and PBEsol, by PBEsol's values; c in the LDA).", "In r²SCAN+rVV10, PBEsol and the LDA the cell is polar, so its permittivity may be a frozen ferroelectric's, and far from that at room temperature."]}, "run_times": ["a search with the learned potential PET-MAD, 3 runs (35 atoms): 153 to 477 s each on 16 vCPUs (AMD EPYC, Intel Xeon).", "a search with the learned potential PET-MAD, 3 runs (35 atoms): 253 to 398 s each on 32 vCPUs (AMD EPYC, Intel Xeon).", "PBEsol relaxation in VASP, 25 runs (35 atoms): 205 to 1,275 s each on 32 vCPUs (AMD EPYC, Intel Xeon).", "PBEsol forces on displaced atoms in VASP, 49 runs (35 atoms): 941 to 2,850 s each on 32 vCPUs (AMD EPYC, Intel Xeon).", "r²SCAN+rVV10 relaxation in VASP, 10 runs (35 atoms): 859 to 1,511 s each on 32 vCPUs (AMD EPYC, Intel Xeon).", "PBEsol permittivity and Born charges by perturbation theory in VASP, 4 runs (35 atoms): 949 to 2,297 s each on 32 vCPUs (AMD EPYC).", "r²SCAN+rVV10 forces on displaced atoms in VASP, 16 runs (35 atoms): 875 to 1,667 s each on 32 vCPUs (AMD EPYC, Intel Xeon).", "LDA relaxation in VASP, 10 runs (35 atoms): 248 to 1,220 s each on 32 vCPUs (AMD EPYC, Intel Xeon).", "LDA forces on displaced atoms in VASP, 25 runs (35 atoms): 215 to 1,833 s each on 32 vCPUs (AMD EPYC, Intel Xeon).", "r²SCAN+rVV10 relaxation under constant forces in VASP, 2 runs (35 atoms): 1,168 to 1,648 s each on 32 vCPUs (AMD EPYC, Intel Xeon).", "r²SCAN+rVV10 levels on a fine mesh in VASP (35 atoms): 587 s on 32 vCPUs (Intel Xeon).", "PBEsol relaxation under constant forces in VASP, 2 runs (35 atoms): 201 to 544 s each on 32 vCPUs (AMD EPYC, Intel Xeon).", "PBEsol levels on a fine mesh in VASP, 5 runs (35 atoms): 211 to 537 s each on 32 vCPUs (AMD EPYC, Intel Xeon).", "LDA permittivity and Born charges by perturbation theory in VASP (35 atoms): 713 s on 32 vCPUs (AMD EPYC).", "LDA relaxation under constant forces in VASP, 2 runs (35 atoms): 460 to 841 s each on 32 vCPUs (AMD EPYC).", "LDA levels on a fine mesh in VASP (35 atoms): 396 s on 32 vCPUs (AMD EPYC).", "HSE06 single point in VASP, 4 runs (35 atoms): 890 to 2,093 s each on 32 vCPUs (AMD EPYC).", "dielectric-dependent hybrid single point in VASP (35 atoms): 1,672 s on 32 vCPUs (AMD EPYC).", "a relaxation with the learned potential PET-MAD (35 atoms): 58 s on 8 vCPUs (AMD EPYC)."]}